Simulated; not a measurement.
{"formula": "Mg2Ga2Se5", "space_group": "P-3m1", "property": "Seebeck coefficient against doping and temperature", "of": {"carriers": "holes"}, "method": {"name": "Boltzmann equation at a constant relaxation time, on r²SCAN's bands with spin–orbit coupling and without rVV10", "program": "The DFT code and BoltzTraP2 26.3.1", "known_error": "In our tests on 18 doped crystals with gaps under 1 eV in r²SCAN, it missed 76 measured coefficients by 24 μV/K in the median, and nine in ten by under 100. Our checks add no k-points between the lines that a note describes, so a value can occasionally be off by several times what they show, above all where many bands cross near an edge, as in a supercell."}, "notes": ["Each mass is that of one parabolic band with as many holes and the same conductivity or Seebeck coefficient. Those are of the holes alone, and count the undoped crystal's own among them.", "While one sign of carrier conducts, the coefficient depends on how the relaxation time changes with energy, and not on its length. The second set of values has scattering in proportion to the density of states, which in doped crystals missed measurements by more, nearly always falling short, and sometimes had the wrong sign.", "Doping only moves the Fermi level in the static crystal's bands, which is crude at 10²¹ per cm³. Phonon drag and polarons are left out, and whether the crystal can be so doped or so heated isn't calculated."], "caution": "Some of these results are doubtful; see the notes after them.", "values": {"net_doping_per_cm3": [1e+18, 1e+19, 1e+20, 1e+21], "seebeck_coefficient_microvolt_per_K": {"300 K": [469, 272, 104, 65], "600 K": [589, 394, 218, 110], "900 K": [312, 477, 295, 145]}, "seebeck_coefficient_with_scattering_by_density_of_states_microvolt_per_K": {"300 K": [434, 235, 47, 37], "600 K": [504, 318, 133, 63], "900 K": [-455, 307, 199, 85]}, "seebeck_coefficient_by_axis_microvolt_per_K": {"a": {"300 K": [469, 272, 104, 65], "600 K": [589, 394, 217, 110], "900 K": [358, 478, 295, 145]}, "c": {"300 K": [523, 325, 140, 74], "600 K": [579, 453, 269, 123], "900 K": [-590, 263, 344, 179]}}, "conductivity_over_relaxation_time_1e18_per_ohm_m_s": {"300 K": [0.028, 0.27, 2.0, 14], "600 K": [0.019, 0.19, 1.7, 15], "900 K": [0.024, 0.17, 1.6, 15]}, "conductivity_over_relaxation_time_by_axis_1e18_per_ohm_m_s": {"a": {"300 K": [0.043, 0.41, 3.0, 22], "600 K": [0.029, 0.29, 2.6, 22], "900 K": [0.034, 0.25, 2.4, 22]}, "c": {"300 K": [0.00011, 0.0011, 0.012, 0.16], "600 K": [0.00013, 0.0012, 0.012, 0.16], "900 K": [0.0035, 0.0017, 0.014, 0.16]}}, "undoped_seebeck_coefficient_microvolt_per_K": {"600 K": -578, "900 K": -402}, "undoped_seebeck_coefficient_with_scattering_by_density_of_states_microvolt_per_K": {"600 K": -704, "900 K": -472}, "undoped_seebeck_coefficient_by_axis_microvolt_per_K": {"a": {"600 K": -540, "900 K": -382}, "c": {"600 K": -755, "900 K": -509}}, "undoped_conductivity_over_relaxation_time_1e18_per_ohm_m_s": {"600 K": 0.0013, "900 K": 0.034}, "undoped_conductivity_over_relaxation_time_by_axis_1e18_per_ohm_m_s": {"a": {"600 K": 0.0016, "900 K": 0.043}, "c": {"600 K": 0.00067, "900 K": 0.016}}, "undoped_carriers_of_each_sign_per_cm3": {"600 K": 7400000000000000.0, "900 K": 2.2e+17}, "fermi_level_below_the_valence_band_top_eV": {"300 K": [-0.09, -0.03, 0.06, 0.24], "600 K": [-0.24, -0.12, 0.02, 0.23], "900 K": [-0.41, -0.23, -0.05, 0.21]}, "conductivity_mass_in_electron_masses": {"300 K": [0.99, 1.0, 1.4, 1.9], "600 K": [1.5, 1.5, 1.6, 1.9], "900 K": [1.7, 1.7, 1.8, 1.9]}, "seebeck_mass_in_electron_masses": {"300 K": [0.83, 0.81, 0.81, 2.2], "600 K": [1.1, 1.1, 1.2, 2.0], "900 K": [1.4, 1.4, 1.5, 1.9]}, "highest_power_factor_over_relaxation_time_1e10_W_per_m_K2_s": {"300 K": 6.0, "600 K": 18, "900 K": 31}, "doping_at_that_power_factor_per_cm3": {"300 K": 1e+21, "600 K": 1e+21, "900 K": 1e+21}, "seebeck_coefficient_at_that_power_factor_microvolt_per_K": {"300 K": 65, "600 K": 110, "900 K": 145}, "with_a_coefficient_of_at_least_100_microvolt_per_K": {"highest_power_factor_over_relaxation_time_1e10_W_per_m_K2_s": {"300 K": 2.6}, "doping_at_that_power_factor_per_cm3": {"300 K": 3e+19}, "seebeck_coefficient_at_that_power_factor_microvolt_per_K": {"300 K": 175}}, "gap_of_these_bands_eV": 0.83}, "structure": {"cell": {"a": 3.881, "c": 16.001}, "sites": [["Mg", "2d", "1/3", "2/3", 0.0995], ["Ga", "2d", "1/3", "2/3", 0.6696], ["Se", "1a", 0, 0, 0], ["Se", "2d", "1/3", "2/3", 0.3978], ["Se", "2d", "1/3", "2/3", 0.8137]], "relaxed_in": "r²SCAN+rVV10", "starting_structure": "a calculated one, made by putting other elements into a structure from the Materials Project or the Crystallography Open Database and relaxing it with the learned potential PET-OMat"}, "ground_state": {"method": "r²SCAN+rVV10", "program": "dft", "energy_above_hull_meV_per_atom": 8, "magnetic_order": "none"}, "notes_on_the_results": {"notes": ["The undoped crystal's own electrons and holes change the coefficient by 10 μV/K or more up to 10¹⁸ per cm³ at 900 K, and the second set's often at heavier doping and lower temperature too. Those values hang on the gap, and on giving electrons and holes the same relaxation time. r²SCAN usually makes a gap too narrow. HSE06 gives these bands a gap of 1.24 eV.", "The bands have a gap of 0.83 eV, against a gap of 0.96 eV without spin–orbit coupling.", "The sums count the calculated bands' states within 1.2 eV of the band edges, with BoltzTraP2's limit on the Fermi function's argument (fd._FD_XMAX) set to 60. For the second set, our script finds the mean squared velocity at each energy in bins of 0.005 meV, on up to eight randomly shifted k-meshes.", "BoltzTraP2 interpolated the bands from 617 k-points that symmetry leaves distinct, and misses further points near the edges by about 1 meV. The crystal's lattice planes lie up to 16.0 Å apart, so each k-point near a band edge was put on a line of 16 across the zone, at right angles to those planes. As a check, the sums were repeated with lines of half as many, and with a Fourier series that is smoother from one line to the next, each time with other random shifts. That changes the given tables of Seebeck coefficients and conductivities by 5% or less, with a coefficient's size taken as at least 86 μV/K and at most 500.", "The undoped values hang on the gap, and the coefficient above all on the assumption that electrons and holes have the same relaxation time. At 600 K they hold only for a perfect crystal, since a real one's defects can outnumber so few carriers. At 300 K so few carriers cross the gap that they aren't given.", "The values without an axis are for grains of all orientations side by side. It can conduct under 5% as well along c as it does at best, so the coefficient there is of little use, and a few carriers of the other sign can set it.", "The highest power factor is sought among the dopings of 10¹⁷ to 10²¹ per cm³ that give the coefficient the carriers' own sign, and leave the Fermi level within 0.5 eV of the gap. At 300, 600 and 900 K it is still rising at one of those limits. At 300 K its coefficient is under 100 μV/K in size, so the carriers' own conduction of heat would leave a poor thermoelectric.", "The remaining notes are on the crystal's structure and ground state.", "At its size, the gap in r²SCAN+rVV10 is typically 20 to 40% too narrow, by our tests, and can be under half the real one."]}, "run_times": {"this_property": ["r²SCAN single point, 2 runs (9 atoms): 8 s (72 k-points) and 9 s (225 k-points) on 4 vCPUs (Intel Xeon).", "r²SCAN single point with band energies (9 atoms, 144 k-points, bands at 95 k-points): 5 s on 16 vCPUs (AMD EPYC).", "r²SCAN single point with band energies (9 atoms, 144 k-points, bands at 4 k-points): 7 s on 4 vCPUs (Intel Xeon 6975P-C).", "r²SCAN+SOC single point with band energies, 4 runs (9 atoms, 144 k-points): from 8 s (bands at 3 k-points) to 18 s (bands at 67 k-points) on 16 vCPUs (AMD EPYC), summing to 48 s.", "r²SCAN+SOC single point with band energies, 3 runs (9 atoms, 144 k-points, bands at 179 k-points): 3.8 to 4.3 min each on 4 vCPUs (Intel Xeon), summing to 12 min.", "BoltzTraP2, band interpolation and Boltzmann transport, 3 runs (9 atoms, 9 bands): from 32 s to 40 s (both of those: 617 irreducible k-points) on 4 vCPUs (AMD EPYC), summing to 1.8 min.", "Together these used 72 vCPU-minutes."]}}